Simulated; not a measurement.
{"property": "capture of carriers at a defect's level", "host": "Hf₀.₅Zr₀.₅O₂ in hafnia's polar orthorhombic form, with Hf and Zr in alternate (001) planes", "formula": "HfZrO4", "space_group": "Pc", "defect": "Pt on a site of Hf", "symbol": "Pt_Hf", "level": "(-1/-2)", "method": "Every value is calculated by DFT, and not measured, in our plane-wave PAW DFT code. Each is under its method's name: the screened hybrid HSE06; DD-r²SCAN, which is r²SCAN with a share of 1/ε∞ = 0.205 of unscreened exact exchange; the middle-range hybrid HISS; or plain r²SCAN, whose gap is too narrow. The cell has 144 sites, on r²SCAN's lattice, with one mean-value k-point and smooth cutoffs centred on 510 eV (HSE06 and HISS) and 570 eV (DD-r²SCAN and r²SCAN). Each charge's start came from a search of many sites, shapes and spins in r²SCAN and HSE06. HSE06 relaxed those starts. To find two states that a downhill path joins, one charge's structure is then given the other charge and relaxed. Each method relaxed both states at those spins, and followed each along the line through the minima, with closed shells kept unpolarised. Lower electronic states were searched for at both minima's structures, and not at the other points. The points take a looser SCF tolerance than the default, which moved a test's energy by under 0.2 meV. Where the carrier leaves its orbital on the defect, the difference of the two curves is extended as a straight line. Levels have Kumagai and Oba's correction (Phys. Rev. B 89, 195205), and count from that method's own band edges. The ions beyond the cell are added, as a second vibration that a point charge displaces, to the relaxation energies, Huang–Rhys factors, light, barriers and cross-sections. Cross-sections follow Alkauskas, Yan and Van de Walle (Phys. Rev. B 90, 075202), on each method's anharmonic curves. All take HSE06's electron–phonon coupling with the bands within 26 meV of the edge, uncorrected for the cell's charge, and a point charge's Sommerfeld factor at HSE06's harmonic mean mass. That analysis is by our own code. There is no spin–orbit coupling, dispersion term, vibrational entropy or narrowing of the gap by vibrations.", "lab_check": {"result": "This kind missed most of the marks that were set before it was compared with measurements. Only its levels passed. The figures are HSE06's, mostly for Si, Ge and GaN, and no gate oxide or silicon nitride was checked.", "levels": "Passed in HSE06 and DD-r²SCAN, and missed in the other two. 55 of 57 were found, and missed by 0.13 eV on average (10% of the gap), and by up to 0.67. DD-r²SCAN's missed by 0.13, HISS's by 0.18 and r²SCAN's by 0.28. Differences within a host missed by 0.14 eV, which is 90% of their mean size, though those over 0.2 eV had the right sign in 93% of pairs. The only three in oxides (Ga₂O₃ and ZnO) were all about 0.4 eV too shallow (34 to 71% of their depth). HSE06's gaps of GaN and AlN are 8% too narrow, and the other hybrids' 5 to 16% too wide. Oxides' gaps may be further off.", "relaxation_energies": "Missed. 20 were too large by 0.17 eV on average (53% of the measured mean), as an offset and not a factor, and the other hybrids' were larger still. In GaN about 0.07 eV of that comes from how the measured ones are defined. Changes within a host were good to 28%, and those over 0.1 eV had the right sign in 96% of pairs. Ten phonon energies were 37% too low, largely as they leave out the ions beyond the cell.", "light": "Missed. All 16 energies were too low, by 0.45 eV on average (17%; DD-r²SCAN's missed by 12% and HISS's by 11%) and by up to 1.3 in ZnO, though changes over 0.2 eV within a host all had the right sign. Ten widths in GaN were within 11% on average, but their order was unreliable.", "cross_sections": "Missed badly. 30 of 44 got a value. The 16 that release under three times their relaxation energy were off by a median factor of 10, and by up to 10⁵. The other 14 were off by a median factor of about 6,000, and by up to 10¹⁰ or more, nearly all too low, as were all 7 at attractive centres.", "barriers": "Missed. The cross-sections' own had a value for only 11, which missed by 0.02 eV on average, or as much as their size. Of the 16 classical barriers on the curves, 8 were under 0.1 eV, and the rest were 0.12 to 2.3 eV. So a high barrier or a small cross-section here doesn't show that the real capture is slow."}, "known_error": "A random sample, of 69 levels of 25 defects, was repeated in HSE06 in a cell about twice as large, at one k-point. In gaps over 2 eV the levels moved by 0.3% of the gap on average, the relaxation energies by 1.5% of their mean and the barriers by 5% of theirs. In narrower gaps those were 1.3%, 7% and 27%, the last mostly in a few cases. Cross-sections typically moved under twofold, but at worst by over 10⁵ (in Ge). By the later, fuller set of those repeats, about one in nine distances between the minima, and one in seven Huang–Rhys factors, moved by 10% or more. Searching 26 crossings in all coordinates changed their barriers by about 20% of their mean, and lowered 5 by over 0.1 eV. In a small cell, VASP's HSE06 repeated 172 sums of the two relaxation energies to 0.3% of their mean in the wider gaps, and to 0.5% in the narrower. In one more it ended in another electronic state, and was 55% higher. A barrier that rests on an extended curve is rough. Searching 47 defects again, with three times the random moves, found a state that was over 0.1 eV lower at 5 of their 154 stable charges (3%), all in oxides.", "definitions": "Q is the mass-weighted distance along the straight line from the higher charge's minimum (x = 0) to the lower's (x = 1). A charge's relaxation energy is its energy at the other's structure above its own minimum. Its phonon energy is from the cell's curvature along Q about that minimum, and its Huang–Rhys factor counts the phonons in its relaxation. A barrier on the curves is the least classical energy at which the two states meet, with the carrier at its band's edge. Tunnelling or a crossing off the line can make a real activation energy far lower, and a repulsive centre's field adds to it. Marcus's is (released − λ)²/4λ, for the mean relaxation energy λ, where the two are within twofold. A capture is inverted if it releases more than the final charge's relaxation energy. Light's energies are vertical ones, between the level and that band's edge. They're given where they lie in the gap and both charges keep the carrier on the defect, and don't show that it glows. A width is at half height, for a Gaussian. It takes one vibration along the line for all those in the cell, and so is narrower than they would give wherever soft and stiff ones both take part. A cross-section is for direct capture by many phonons alone, into one final structure, and is the coefficient over √(3kT/m), with the density-of-states mass. It leaves out capture through excited or hydrogen-like states, other vibrations, Auger capture and light, so a real one can be far larger. The carrier is taken to be in its band, though many oxides trap holes by themselves. A host's atom between the sites, with an empty site beside it, has sometimes just swung aside by about 1 Å, with its bonds whole. A small v is a vacancy.", "notes_with_values_in_HSE06_unless_they_name_another_method": ["In this host HSE06 traps a hole with no defect, about 0.35 eV from its band's edge. So a defect binds one only by as much as its level is deeper than that.", "Some of these results are doubtful; see the notes after them."], "band_gap_eV": {"HSE06": 5.62, "DD-r²SCAN": 6.33, "HISS": 6.49, "r²SCAN": 4.47}, "level_above_valence_band_eV": {"HSE06": 3.08, "DD-r²SCAN": 3.48, "HISS": 3.74, "r²SCAN": 2.33}, "distance_between_the_minima_u½Å": {"HSE06": 4.04, "DD-r²SCAN": 4.04, "HISS": 4.07, "r²SCAN": 3.92}, "longest_move_of_an_atom_Å": {"HSE06": 0.63, "DD-r²SCAN": 0.63, "HISS": 0.64, "r²SCAN": 0.6}, "part_of_each_relaxation_energy_from_ions_beyond_the_cell_eV": 0.29, "states": [{"charge": -1, "net_spin_μB": 1, "structure_in_HSE06": "One Pt lies 0.32 Å from a 7-fold site of Hf, with 6 O at 2.02 to 2.63 Å.", "relaxation_energy_eV": {"HSE06": 1.39, "DD-r²SCAN": 1.42, "HISS": 1.51, "r²SCAN": 1.25}, "phonon_energy_meV": {"HSE06": 29, "DD-r²SCAN": 29, "HISS": 31, "r²SCAN": 27}, "Huang_Rhys_factor": {"HSE06": 42.0, "DD-r²SCAN": 42.0, "HISS": 44.0, "r²SCAN": 39.0}}, {"charge": -2, "net_spin_μB": 0, "structure_in_HSE06": "One O lies between the sites, with 2 Zr at 2.00 to 2.06 Å, 1 Hf at 2.31 Å and 2 O at 2.42 to 2.44 Å. One Pt lies 0.35 Å from a 7-fold site of Hf, with 4 O at 2.01 to 2.12 Å. A 3-fold site of O is empty, 1.03 Å from the O and 1.81 Å from the Pt. Those two atoms are 2.70 Å apart.", "relaxation_energy_eV": {"HSE06": 1.48, "DD-r²SCAN": 1.52, "HISS": 1.56, "r²SCAN": 1.41}, "phonon_energy_meV": {"HSE06": 30, "DD-r²SCAN": 30, "HISS": 30, "r²SCAN": 31}, "Huang_Rhys_factor": {"HSE06": 43.0, "DD-r²SCAN": 44.0, "HISS": 46.0, "r²SCAN": 40.0}}], "electron_capture": {"reaction": "Pt_Hf(-1) + e⁻ → Pt_Hf(-2)", "centre": "repulsive", "energy_released_eV": {"HSE06": 2.54, "DD-r²SCAN": 2.85, "HISS": 2.75, "r²SCAN": 2.14}, "Marcus's_barrier_eV": {"HSE06": 0.21, "DD-r²SCAN": 0.32, "HISS": 0.24, "r²SCAN": 0.12}, "emitted_light_eV": {"HSE06": 1.06, "DD-r²SCAN": 1.33, "HISS": 1.19, "r²SCAN": 0.73}, "its_width_at_0_K_eV": {"HSE06": 0.52, "DD-r²SCAN": 0.53, "HISS": 0.54, "r²SCAN": 0.5}, "absorbed_light_that_frees_the_carrier_eV": {"HSE06": 3.93, "DD-r²SCAN": 4.28, "HISS": 4.26, "r²SCAN": 3.39}, "direct_multiphonon_cross_section_at_300_K_cm²": {"HSE06": 3.4e-19, "DD-r²SCAN": 1.3e-20, "HISS": 1.2e-19, "r²SCAN": 8e-18}, "its_range_among_the_hybrids_in_decades": 1.4, "in_HSE06": {"coupling_eV_per_u½Å": 0.02, "coupling_taken_at": "Pt_Hf(-2)", "Sommerfeld_factor_at_300_K": 0.015, "coefficient_at_300_K_cm³_per_s": 3e-12, "cross_section_cm²": {"150 K": 2.6e-20, "450 K": 1.9e-18}, "its_activation_energy_near_300_K_eV": 0.11}}, "hole_capture": {"reaction": "Pt_Hf(-2) + h⁺ → Pt_Hf(-1)", "centre": "attractive", "energy_released_eV": {"HSE06": 3.08, "DD-r²SCAN": 3.48, "HISS": 3.74, "r²SCAN": 2.33}, "Marcus's_barrier_eV": {"HSE06": 0.47, "DD-r²SCAN": 0.68, "HISS": 0.79, "r²SCAN": 0.19}, "emitted_light_eV": {"HSE06": 1.69, "DD-r²SCAN": 2.05, "HISS": 2.23, "r²SCAN": 1.08}, "its_width_at_0_K_eV": {"HSE06": 0.48, "DD-r²SCAN": 0.48, "HISS": 0.49, "r²SCAN": 0.46}, "absorbed_light_that_frees_the_carrier_eV": {"HSE06": 4.56, "DD-r²SCAN": 5.0, "HISS": 5.3, "r²SCAN": 3.74}, "doubts_on_the_cross_section": "With the coupling at Pt_Hf(-2) instead, HSE06 gives 4.1e-24 cm². An attractive centre often captures much faster through its hydrogen-like states.", "direct_multiphonon_cross_section_at_300_K_cm²": {"HSE06": 3.4e-21, "DD-r²SCAN": 2.6e-24, "HISS": "under 1e-24", "r²SCAN": 5.5e-17}, "in_HSE06": {"coupling_eV_per_u½Å": 0.021, "coupling_taken_at": "Pt_Hf(-1)", "Sommerfeld_factor_at_300_K": 18.0, "coefficient_at_300_K_cm³_per_s": 2.5e-14, "cross_section_cm²": {"150 K": 1e-21, "450 K": 1.8e-20}, "its_activation_energy_near_300_K_eV": 0.08}}, "agreement_between_methods": {"the_level_lies": {"in the gap's upper half": "HSE06, DD-r²SCAN, HISS and r²SCAN"}, "the_lower_barrier_on_the_curves_is": {"the electron's": "HSE06, DD-r²SCAN, HISS and r²SCAN"}, "the_electron's_capture_is": {"inverted": "HSE06, DD-r²SCAN, HISS and r²SCAN"}, "the_hole's_capture_is": {"inverted": "HSE06, DD-r²SCAN, HISS and r²SCAN"}, "range_of_λ_among_the_hybrids_as_percent_of_its_mean": 7}, "atoms_in_HSE06": {"orbital_that_takes_the_carrier": "By Löwdin's projections at x = 0.5 and one k-point, which can make like atoms differ, it has 64% on Pt1 (mostly d) and 16% on O5 (mostly p), and 1% on the half of the atoms that is furthest from the defect.", "bonds_and_near_distances_that_change_most_Å_from_-1_to_-2": ["O5–Hf1 3.034 → 2.309", "O5–Pt1 2.195 → 2.701", "O10–Zr3 3.314 → 2.999", "Zr1–O10 2.189 → 2.302", "O8–Zr2 2.153 → 2.244", "O7–Hf2 2.245 → 2.167"], "columns": "atom | place at x = 0, in Å from the defect's middle | move to x = 1, in Å | moments at x = 0 and 1, in μB | Bader charges likewise", "nearest_atoms": ["Pt1 | 0.00 0.00 0.00 | 0.01 0.07 -0.03 | 0.65 0.00 | 1.36 0.93", "O1 | -1.00 1.50 -0.91 | -0.01 0.04 -0.04 | 0.01 0.00 | -1.23 -1.24", "O2 | 1.59 0.84 -0.94 | 0.00 0.02 -0.06 | 0.01 0.00 | -1.24 -1.25", "O3 | 1.10 -1.45 0.98 | 0.00 0.05 -0.01 | 0.01 0.00 | -1.26 -1.29", "O4 | -1.50 -1.07 0.95 | -0.02 0.03 -0.02 | 0.01 0.00 | -1.25 -1.28", "O5 | 0.40 0.83 1.99 | -0.09 -0.17 0.60 | 0.19 0.00 | -1.22 -1.32", "O6 | 1.11 -1.73 -1.64 | 0.05 -0.07 -0.04 | 0.04 0.00 | -1.34 -1.34", "Zr1 | 2.21 -0.15 2.34 | -0.03 -0.03 0.03 | 0.00 0.00 | 2.73 2.71", "Zr2 | -0.49 2.58 2.36 | 0.01 -0.09 0.05 | 0.01 0.00 | 2.72 2.71", "O7 | 0.95 -1.56 3.56 | 0.05 -0.10 0.00 | 0.00 0.00 | -1.39 -1.39", "O8 | -1.52 3.92 1.03 | -0.01 -0.02 -0.01 | 0.00 0.00 | -1.39 -1.40", "O9 | -1.01 1.56 4.21 | -0.01 0.09 0.17 | 0.00 0.00 | -1.38 -1.36", "O10 | 1.69 0.79 4.24 | 0.15 -0.10 0.23 | 0.01 0.00 | -1.37 -1.36", "Hf1 | -0.10 -0.16 4.82 | 0.04 0.05 -0.08 | 0.00 0.00 | 2.78 2.77", "Hf2 | 2.51 -2.53 4.84 | 0.00 -0.01 -0.01 | 0.00 0.00 | 2.78 2.77", "Zr3 | 2.18 -0.17 7.37 | -0.02 0.01 -0.04 | 0.00 0.00 | 2.74 2.74"]}, "curves_in_HSE06": {"columns": "x | Q in u½Å | the cell's energy in eV above its own minimum, of Pt_Hf(-1) | of Pt_Hf(-2). Brackets mark a point that the curve leaves out, as one charge's electrons are changing their state there or before it, and a dash one that wasn't obtained.", "points": ["-1.06 | -4.27 | 2.598 | (5.425)", "-0.80 | -3.25 | 1.419 | (4.167)", "-0.56 | -2.25 | 0.631 | 3.030", "-0.31 | -1.25 | 0.178 | 2.086", "0.00 | 0.00 | 0.000 | 1.189", "0.17 | 0.67 | 0.042 | 0.828", "0.33 | 1.35 | 0.156 | 0.540", "0.50 | 2.02 | 0.326 | 0.316", "0.67 | 2.69 | 0.543 | 0.150", "0.83 | 3.37 | 0.801 | 0.041", "1.00 | 4.04 | 1.108 | 0.000", "1.32 | 5.32 | 1.918 | 0.220", "1.50 | 6.05 | 2.647 | 0.667", "1.67 | 6.75 | (3.674) | 1.476", "1.82 | 7.35 | – | 2.688"]}, "repeats": {"HSE06_in_96_sites_at_one_k_point": {"level_above_valence_band_eV": 3.1, "distance_u½Å": 4.08, "relaxation_energies_eV": [1.43, 1.45], "barriers_eV": {"electron": 0.3, "hole": 1.08}, "sum_of_that_cell's_own_two_relaxation_energies_at_those_structures_eV": {"HSE06 in our DFT code": 2.214, "HSE06 in VASP 6.6.1, at 600 eV": 2.212}}}, "host_crystal": {"primitive_cell_Å": ["0.0000 5.0511 0.0000", "-0.0077 0.0000 5.0781", "5.2654 0.0000 -0.0080"], "supercell_matrix": [[-2, 1, -1], [1, -2, -1], [-1, -2, 1]], "nearest_image_Å": 12.5, "means_over_directions_in_r²SCAN": {"optical_permittivity": 4.88, "static_permittivity": 23.6, "mean_longitudinal_optical_phonon_meV": 83}, "masses_of_one_band_and_valley_in_HSE06": {"electron": {"density_of_states": 1.8, "harmonic_mean": 1.8}, "hole": {"density_of_states": 2.5, "harmonic_mean": 1.7}}}, "notes_on_the_results": {"notes_with_values_in_HSE06_unless_they_name_another_method": ["This Pt_Hf(-2) lies 0.10 eV above the lowest that was found at that charge, and so is metastable. The level between the two charges' lowest states is at 2.98 eV from the valence band's edge.", "In HSE06, DD-r²SCAN and HISS an atom moves by over 0.6 Å, so one straight vibration describes the change only roughly."]}, "run_times": ["HSE06 relaxation and search for lower electronic states in our DFT code, 4 runs (144 atoms): 29 to 35 s each on one H200.", "HSE06 in our DFT code: both charges' relaxations, the points of both curves, and the searches for lower electronic states, 2 runs (96 to 144 atoms): 193 to 269 s each on one H200.", "HSE06 relaxation of the perfect supercell, and band edges in the primitive cell, in our DFT code, 2 runs (96 to 144 atoms): 12 to 24 s each on one H200.", "HSE06 electron–phonon couplings with the band edges in our DFT code (144 atoms): 129 s on one H200.", "DD-r²SCAN in our DFT code: both charges' relaxations, the points of both curves, and the searches for lower electronic states (144 atoms): 330 s on one H200.", "DD-r²SCAN relaxation of the perfect supercell, and band edges in the primitive cell, in our DFT code (144 atoms): 31 s on one H200.", "HISS in our DFT code: both charges' relaxations, the points of both curves, and the searches for lower electronic states (144 atoms): 426 s on one H200.", "HISS relaxation of the perfect supercell, and band edges in the primitive cell, in our DFT code (144 atoms): 34 s on one H200.", "r²SCAN in our DFT code: both charges' relaxations, the points of both curves, and the searches for lower electronic states (144 atoms): 908 s on 32 vCPUs (AMD EPYC).", "r²SCAN relaxation of the perfect supercell, and band edges in the primitive cell, in our DFT code (144 atoms): 30 s on 32 vCPUs (AMD EPYC)."]}